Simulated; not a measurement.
{"formula": "CaAg4Al4", "space_group": "I4/m", "property": "Bader charges", "method": {"name": "r²SCAN, with Bader's analysis of the density", "program": "our DFT code", "known_error": "In our tests on over 100 crystals, our DFT code's and VASP's mean charges of an element differed by 0.01 e in the median, and by about 0.3 e at most, in perchlorates, where our DFT code's match a calculation with all the electrons."}, "notes": ["A Bader charge is not an oxidation state: in a salt it's usually smaller, and in an alloy it also counts how the atoms share the space.", "Our own script averages the atoms' charges, and gives any maximum of the density on a bond between two like atoms of a non-metal or metalloid to those atoms.", "Electrons between the atoms, as in an electride, count as an atom's unless the density has a maximum there."], "structure": {"cell": {"a": 8.803, "c": 4.794}, "sites": [["Ca", "2a", 0, 0, 0], ["Ag", "8h", 0.1998, 0.3223, 0], ["Al", "8h", 0.1026, 0.6093, 0]], "relaxed_in": "r²SCAN", "starting_structure": "a calculated one from the Alexandria database"}, "values": {"mean_charges_e": {"Ca": 1.49, "Ag": -1.55, "Al": 1.18}, "mean_basin_volumes_Å3": {"Ca": 18.2, "Ag": 30.4, "Al": 11.5}}, "ground_state": {"method": "r²SCAN", "program": "our DFT code", "energy_above_hull_meV_per_atom": 88, "magnetic_order": "none"}, "run_times": {"this_property": ["Our DFT code, r²SCAN single point with Bader charges (9 atoms, 648 k-points): 38 s on 4 vCPUs (Intel Xeon)."]}}